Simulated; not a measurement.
{"formula": "MgBi2", "space_group": "Cmcm", "property": "relaxed structure and formation energy", "method": {"name": "r²SCAN+rVV10", "program": "dft"}, "notes": ["The values with spin–orbit coupling rest on a further run, with no atom moved. All the others leave it out.", "The hull is built from a list of measured and predicted phases of these elements, in the same method. Most of those were relaxed by a learned potential and then loosely by DFT, which in a few left the potential's cell as it was.", "Without spin–orbit coupling, which lowers free atoms of Tl, Pb, Bi and Po, the cohesive energy is too high.", "The states at the Fermi level are averaged over about 0.1 eV.", "A label such as Bi1 counts that element's sites, in the structure's order.", "The formation energy is relative to hcp Mg and rhombohedral Bi."], "structure": {"cell": {"a": 3.357, "b": 18.075, "c": 5.593}, "sites": [["Mg", "4c", 0, 0.2073, 0.25], ["Bi", "4c", 0, 0.5463, 0.25], ["Bi", "4c", 0, 0.8496, 0.25]], "relaxed_in": "r²SCAN+rVV10", "before_relaxation": {"source": "a calculated one from the Materials Project", "space_group": "Cmcm", "cell": {"a": 3.432, "b": 17.927, "c": 5.679}, "sites": [["Mg", "4c", 0, 0.2176, 0.25], ["Bi", "4c", 0, 0.5588, 0.25], ["Bi", "4c", 0, 0.8658, 0.25]]}}, "values": {"formation_energy_eV_per_atom": -0.019, "energy_above_hull_meV_per_atom": 153, "cohesive_energy_eV_per_atom": 2.32, "band_gap_eV": 0.0, "states_at_fermi_level_per_eV_per_atom": 0.52, "unenhanced_sommerfeld_coefficient_mJ_per_K2_per_mol_of_atoms": 1.21, "density_g_per_cm3": 8.66, "volume_Å3_per_atom": 28.28, "magnetic_order": "none", "formation_energy_with_spin_orbit_eV_per_atom": -0.021, "band_gap_with_spin_orbit_eV": 0.0, "states_at_fermi_level_with_spin_orbit_per_eV_per_atom": 0.6, "dimensions_of_bonding": 3, "is_polar": false, "nearest_neighbours_Å": {"Mg–Bi": 2.98, "Bi–Bi": 3.26}, "neighbours": {"Mg": "6 Bi (2 at 2.98, 2 at 3.07 and 2 at 3.36 Å) and 6 Mg (2 at 3.36 and 4 at 3.61 Å)", "Bi1": "4 Bi (2 at 3.26 and 2 at 3.36 Å) and 2 Mg at 3.36 Å", "Bi2": "4 Mg (2 at 2.98 and 2 at 3.07 Å) and 2 Bi at 3.36 Å"}, "lowest_mixture_of_other_formulas": [{"formula": "Mg3Bi2", "space_group": "P-3m1", "share_of_atoms": 0.556, "formation_energy_eV_per_atom": -0.31, "structure_is_from": "the Materials Project"}, {"formula": "Bi", "share_of_atoms": 0.444}], "energy_above_that_mixture_meV_per_atom": 153}, "notes_on_the_results": {"notes": ["DFT reaches this structure both by itself and after a learned potential has taken the relaxation's first steps. No distortion of lower symmetry was looked for, except any that an order of spins or orbitals brings, so the crystal may be unstable against one.", "The crystal's strongest bonds, judged by their lengths, formed layers before its relaxation, and now form a three-dimensional network. A bond that joins them, Bi–Bi, has shortened from 3.54 to 3.26 Å.", "Another structure of this formula, one from the Materials Project in space group C2/m, lies 42 meV per atom below the crystal. That structure has a formation energy of −0.062 eV per atom and 29.0 Å³ per atom, and is listed with 6 atoms in its primitive cell. On its own mesh of k-points, that structure's gap is zero in r²SCAN+rVV10.", "No moments survive from a start with parallel spins."], "on_the_method": {"known_error": "On compounds with a large volume per atom in our tests, it missed measured formation enthalpies by 0.06 eV per atom and volumes by 1.7% on average. Its competing phases and elements may have used any of our builds. Put on one zero, their energies agreed within 0.13 meV per atom in nine of ten, but about one magnetic run in fifty ended in another state."}}, "run_times": {"relaxation_and_ground_state": ["The learned potential PET-MAD, first guess at the structure, which DFT may not use (6 atoms): 17 s on 4 vCPUs (AMD EPYC).", "r²SCAN+rVV10 single point, 4 runs (6 atoms): from 7 s (60 k-points, spin-polarised) to 15 s (240 k-points, spin-polarised, light settings) on 4 vCPUs, summing to 37 s.", "r²SCAN+rVV10 relaxation, 3 runs (6 atoms): from 5 s (288 k-points, 7 steps) to 28 s (560 k-points, 7 steps) on 16 vCPUs, summing to 39 s.", "r²SCAN+rVV10 relaxation (6 atoms, 135 k-points, 5 steps): 14 s on 4 vCPUs (Intel Xeon).", "r²SCAN+rVV10 single point with band energies (6 atoms, 288 k-points, bands at 239 k-points): 8 s on 16 vCPUs (Intel Xeon).", "r²SCAN+rVV10 single point with density of states (6 atoms, 120 k-points, 960-point k-mesh for the density of states): 8 s on 16 vCPUs (Intel Xeon).", "r²SCAN+rVV10+SOC single point with density of states (6 atoms, 120 k-points, 960-point k-mesh for the density of states): 30 s on 16 vCPUs (Intel Xeon).", "Together these used 27 vCPU-minutes."]}}